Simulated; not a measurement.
{"formula": "Bi2Ga4O9", "space_group": "Pbam", "property": "Bader charges", "method": {"name": "r²SCAN, with Bader's analysis of the density", "program": "our DFT code", "known_error": "In our tests on over 100 crystals, our DFT code's and VASP's mean charges of an element differed by 0.01 e in the median, and by about 0.3 e at most, in perchlorates, where our DFT code's match a calculation with all the electrons."}, "notes": ["Sites are numbered by element in the order of the structure's list, and are given only where an element's atoms differ by 0.05 e or more.", "A Bader charge is not an oxidation state: in a salt it's usually smaller, and in an alloy it also counts how the atoms share the space.", "Our own script averages the atoms' charges, and gives any maximum of the density on a bond between two like atoms of a non-metal or metalloid to those atoms.", "The values leave out spin–orbit coupling.", "The remaining notes are on the crystal's structure and ground state.", "With spin–orbit coupling a gap in r²SCAN is usually too narrow, so it needn't be nearer the real one than the gap without."], "caution": "The crystal's structure or ground state is in some doubt; see the notes after the results.", "values": {"mean_charges_e": {"Bi": 1.93, "Ga": 1.99, "O": -1.31}, "charges_of_unlike_sites_e": {"O1": -1.37, "O2": -1.3, "O3": -1.34, "O4": -1.29}, "mean_basin_volumes_Å3": {"Bi": 20.9, "Ga": 7.8, "O": 13.6}}, "structure": {"cell": {"a": 7.965, "b": 8.311, "c": 5.906}, "sites": [["Bi", "4g", 0.1748, 0.3297, 0], ["Ga", "4e", 0, 0, 0.2582], ["Ga", "4h", 0.1492, 0.6632, 0.5], ["O", "2d", 0, 0.5, 0.5], ["O", "4g", 0.1473, 0.0685, 0], ["O", "4h", 0.1321, 0.0927, 0.5], ["O", "8i", 0.1301, 0.7929, 0.2433]], "relaxed_in": "r²SCAN", "starting_structure": "a calculated one from the Materials Project"}, "ground_state": {"method": "r²SCAN", "program": "our DFT code", "energy_above_hull_meV_per_atom": 0, "magnetic_order": "none"}, "notes_on_the_results": {"notes": ["The remaining notes are on the crystal's structure and ground state.", "The crystal's relaxation began in space group Pnma with 60 atoms in the primitive cell, and ended within 0.03 Å of the higher symmetry of space group Pbam.", "The ground state's band edges weren't searched for again with spin–orbit coupling, so its gap with that may be too wide.", "Without spin–orbit coupling, a wide gap in r²SCAN of an oxide of Bi is typically within about 10% of the measured edge of absorption."]}, "run_times": {"this_property": ["Our DFT code, r²SCAN single point with Bader charges (30 atoms, 120 k-points): 33 s on 16 vCPUs (Intel Xeon)."]}}